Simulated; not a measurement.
{"formula": "HfPt2Au", "space_group": "P4/mmm", "property": "plasma frequency and Fermi velocity", "method": {"name": "r²SCAN", "program": "The DFT code and BoltzTraP2 26.3.1", "known_error": "In our tests on 28 metals, its plasma frequencies missed the measured ones by 13% in the median and were mostly too high, most of all in the magnets Fe and FeSn, at 1.7 and 2.6 times the measured."}, "notes": ["BoltzTraP2 interpolated the bands from 288 irreducible k-points. The sums over the Fermi surface are at 300 K, without spin–orbit coupling. The plasma frequency is Drude's, unscreened. All electrons are taken to have one mean free path λ, which isn't calculated. Correlations that make electrons heavier are left out."], "structure": {"cell": {"a": 3.466, "c": 5.693}, "sites": [["Hf", "1a", 0, 0, 0], ["Pt", "2h", 0.5, 0.5, 0.2481], ["Au", "1b", 0, 0, 0.5]], "relaxed_in": "r²SCAN", "starting_structure": "a calculated one from the Alexandria database"}, "values": {"plasma_frequency_eV": 5.01, "rms_fermi_velocity_1e5_m_per_s": 7.89, "resistivity_times_mean_free_path_1e-16_ohm_m2": 15.9, "lowest_plasma_frequency_eV": 3.76, "highest_plasma_frequency_eV": 5.53, "resistivity_times_mean_free_path_along_best_axis_1e-16_ohm_m2": 12.9, "resistivity_times_mean_free_path_along_worst_axis_1e-16_ohm_m2": 29.6}, "ground_state": {"method": "r²SCAN", "program": "dft", "energy_above_hull_meV_per_atom": 64, "magnetic_order": "none"}, "notes_on_the_results": {"notes": ["The plasma frequency is 5.53 eV in the ab plane and 3.76 along c, with a root mean square of 5.01. On their own k-mesh, these sums have 0.26 states per eV and atom at the Fermi level.", "The resistivity times λ is 12.9 × 10⁻¹⁶ Ω m² in the ab plane and 29.6 along c, with a harmonic mean of 15.9."]}, "run_times": {"this_property": ["r²SCAN single point with band energies, 3 runs (4 atoms, 640 k-points): from 13 s (bands at 115 k-points) to 16 s (bands at 288 k-points) on 4 vCPUs (Intel Xeon), summing to 44 s.", "BoltzTraP2, band interpolation and Boltzmann transport, 2 runs (4 atoms, 2 bands): 8 s (288 irreducible k-points) and 10 s (115 irreducible k-points) on 4 vCPUs (Intel Xeon).", "Together these used 4.1 vCPU-minutes."]}}